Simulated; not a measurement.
{"formula": "Ca2Rh2Ge", "space_group": "Fdd2", "property": "electric field gradients and quadrupole couplings", "method": {"name": "r²SCAN", "program": "dft", "known_error": "In our tests on 74 crystals, 83 quadrupole couplings of various elements lay typically 10% from the measured ones, and within 25% four times in five, though small ones can be far off."}, "notes": ["The gradients are for atoms at rest. Vzz is the tensor's principal value of largest size. A coupling is the size of eQVzz/h, for the isotope's tabulated quadrupole moment Q (Stone, IAEA, INDC(NDS)-0833, 2021)."], "caution": "Some of these results are doubtful; see the notes after them.", "values": {"sites": {"Ca": {"Vzz_1e21_V_per_m2": -3.55, "asymmetry": 0.83, "Vzz_axis": "towards a neighbouring Ge", "isotope": "43Ca", "quadrupole_coupling_size_MHz": 3.5, "highest_NQR_line_MHz": 0.694}, "Rh": {"Vzz_1e21_V_per_m2": -11.9, "asymmetry": 0.15}, "Ge": {"Vzz_1e21_V_per_m2": -11.6, "asymmetry": 0.4, "isotope": "73Ge", "quadrupole_coupling_size_MHz": 55.0, "highest_NQR_line_MHz": 9.06}}}, "structure": {"cell": {"a": 10.18, "b": 14.597, "c": 5.619}, "sites": [["Ca", "16b", 0.0793, 0.2012, 0], ["Rh", "16b", 0.0905, 0.1293, 0.4965], ["Ge", "8a", 0, 0, 0.2808]], "relaxed_in": "r²SCAN", "starting_structure": "a calculated one, made by putting other elements into a structure from the Materials Project or the Crystallography Open Database and relaxing it with the learned potential PET-OMat"}, "ground_state": {"method": "r²SCAN", "program": "dft", "energy_above_hull_meV_per_atom": 13, "magnetic_order": "none"}, "notes_on_the_results": {"notes": ["At Rh and Ge, a coarser mesh of k-points may change the gradient by up to a quarter, or by 0.04 × 10²¹ V/m² where it is small.", "Where the asymmetry is near 1, Vzz's sign and axis say little.", "The remaining notes are on the crystal's structure and ground state.", "The crystal lies 13 meV per atom above another structure of this formula, one from OQMD in space group C2/c."]}, "run_times": {"this_property": ["r²SCAN single point with electric field gradients, 2 runs (10 atoms): 27 s (1,152 k-points) and 37 s (1,920 k-points) on 16 vCPUs (AMD EPYC)."]}}